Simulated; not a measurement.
{"formula": "KSi2P3", "space_group": "C2/c", "property": "point defect", "of": {"defect": "P vacancy", "site": ["P", "8f", 0.1487, 0.3197, 0.8162]}, "method": {"name": "DD-RSH-CAM supercell at one k-point, with the atoms held where r²SCAN left them after a search in PBEsol, and corrected for its size", "program": "VASP 6.6.1, with our DFT code for the band gap and the permittivities, and pydefect 0.10.1 for the correction", "known_error": "Seven anion vacancies' levels were 0.2 eV from measured ones on average."}, "notes": ["The remaining notes are on the crystal's structure and ground state.", "The gap in r²SCAN is typically 20 to 30% too narrow, by our tests."], "structure": {"cell": {"a": 10.17, "b": 10.169, "c": 21.15, "beta": 96.91}, "sites": [["K", "8f", 0.0791, 0.1877, 0.0678], ["K", "8f", 0.1703, 0.4371, 0.432], ["Si", "4e", 0, 0.0605, 0.25], ["Si", "4e", 0, 0.5643, 0.25], ["Si", "8f", 0.0311, 0.1876, 0.874], ["Si", "8f", 0.2191, 0.4376, 0.6265], ["Si", "8f", 0.2481, 0.1876, 0.75], ["P", "8f", 0.0786, 0.3129, 0.5637], ["P", "8f", 0.1019, 0.4306, 0.185], ["P", "8f", 0.1155, 0.0554, 0.6838], ["P", "8f", 0.1345, 0.1942, 0.3151], ["P", "8f", 0.1487, 0.3197, 0.8162], ["P", "8f", 0.1719, 0.0624, 0.9364]], "relaxed_in": "r²SCAN", "starting_structure": "a measured one from the Crystallography Open Database"}, "values": {"host_band_gap_eV": 1.9, "stable_charges": [1, 0, -1], "transition_levels": [{"charges": "+1/0", "above_valence_band_eV": 0.84, "below_conduction_band_eV": 1.06}, {"charges": "0/-1", "above_valence_band_eV": 1.28, "below_conduction_band_eV": 0.62}]}, "ground_state": {"method": "r²SCAN", "program": "our DFT code", "energy_above_hull_meV_per_atom": 0, "magnetic_order": "none"}, "notes_on_the_results": {"notes": ["Charges from +3 to −1 were calculated, in a supercell of 96 atoms whose images lie 10.2 Å apart. There, at one mean-value k-point, away from Γ, VASP relaxed 14 defect structures with PBEsol, and then, with r²SCAN, the best at each charge that the defect held. A relaxation stops, often at its first step in the second functional, once it is predicted to gain under 4 meV more in the first or 8 meV in the second, and that gain is counted. One that runs out of steps may have up to 50 meV left. The size correction (after Kumagai and Oba) uses a static permittivity of 8.9 to 11.3 by axis. Of three sites it is on the one that is lowest at a charge of +3, by 0.11 and 0.28 eV in PBEsol. Its other charges were started only there, and on another site its levels may differ. Of the six sites that P has, only three were calculated.", "VASP then ran DD-RSH-CAM on three of the defect's structures and on the perfect cell, with the atoms held. Those are the states that were stable in r²SCAN or might become so, and the hybrid hasn't tested any other charge. The valence-band top is the perfect cell's highest level, moved by r²SCAN's step from its k-point to the true top, and the gap of 1.9 eV is DD-RSH-CAM's by our DFT code. DD-RSH-CAM's share of exact exchange falls from 100% at short range to 14% at long range, which is the inverse of the crystal's electronic permittivity, and is half way between at 0.4 Å.", "As the Fermi level rises through the gap, the defect's charge goes from +1 to 0, then −1. (+1/0) lies 0.84 eV above the valence-band top and 1.06 eV below the conduction-band bottom. (0/−1) lies 1.28 eV above the valence-band top and 0.62 eV below the conduction-band bottom.", "Counting from the valence-band top, the study from r²SCAN's energies, in HSE06's gap of 1.7 eV, has (+1/0) at 0.74 eV; (0/−1) at 1.15 eV. That puts (+1/0) 0.94 eV and (0/−1) 0.54 eV below HSE06's conduction-band bottom.", "At a charge of +1, its 3 nearest Si (at first 2.26 Å away) move by up to 0.1 Å outwards and 0.3 Å inwards. At a charge of 0, with one unpaired electron and 37% of the atoms' spin on one Si, its 3 nearest Si (at first 2.26 Å away) move by up to 0.4 Å inwards. At a charge of −1, its 3 nearest Si (at first 2.26 Å away) move by 0.1 to 0.7 Å inwards."]}, "run_times": {"this_property": ["Our DFT code, r²SCAN DFPT permittivity and Born charges with their ground state (48 atoms, 24 k-points, further k-points of its own for the field's response): 2.4 min on 16 vCPUs (AMD EPYC).", "Our DFT code, RPA@r²SCAN dielectric matrix at one q-point with its ground state (48 atoms, 2 k-points, 4,529 empty bands, 100 eV screening cutoff): 10 min on 16 vCPUs (AMD EPYC).", "Our DFT code, DD-RSH-CAM single point (48 atoms, 9 k-points): 2.7 min on 32 vCPUs (AMD EPYC).", "Our DFT code, DD-RSH-CAM's screened stand-in single point with band energies (48 atoms, 9 k-points, bands at 1 k-point): 3.4 min on 32 vCPUs (Intel Xeon).", "Our DFT code, r²SCAN single point (48 atoms, 15 k-points): 9 s on 16 vCPUs (AMD EPYC).", "Our DFT code, HSE06 single point with band energies (48 atoms, 9 k-points, bands at 1 k-point): 3.2 min on 32 vCPUs (Intel Xeon).", "Our DFT code, r²SCAN single point with band energies (48 atoms, 18 k-points, bands at 4 k-points): 28 s on 4 vCPUs (Intel Xeon 6975P-C).", "Our DFT code, r²SCAN DFPT Γ-point phonons, permittivity and Born charges with their ground state (48 atoms, 24 k-points, further k-points of its own for the field's response): 5.1 min on 16 vCPUs (AMD EPYC).", "pydefect, finite-size charge corrections, 15 runs: 2 to 3 s each on 4 vCPUs (AMD EPYC), summing to 39 s.", "Its runs, timed or not, include those on the perfect crystal, and the semilocal search for the defect's structures."]}}